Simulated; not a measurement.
{"formula": "Cs4KH3F2", "space_group": "Immm", "property": "band gap", "method": {"name": "HSE06, without phonons or spin–orbit coupling, but for the values that name the coupling", "program": "dft", "known_error": "In our tests on 150 semiconductors to which it gave 1 to 4 eV, HSE06 missed the measured gap by 0.3 eV on average, and was up to about 1 eV too narrow in ionic ones."}, "notes": ["HSE06's band edges were sought on its k-mesh, at points where the ground state's bands lie at or near their edges, and where its own levels pointed to a narrower gap. So a place that symmetry doesn't fix is usually taken from those bands, and is only rough.", "Coordinates of k are in the reciprocal axes of the conventional cell."], "structure": {"cell": {"a": 4.181, "b": 5.964, "c": 21.352}, "sites": [["Cs", "4i", 0, 0, 0.1869], ["Cs", "4i", 0, 0, 0.4007], ["K", "2a", 0, 0, 0], ["H", "2d", 0.5, 0, 0.5], ["H", "4j", 0.5, 0, 0.2935], ["F", "4j", 0.5, 0, 0.0838]], "relaxed_in": "r²SCAN+rVV10", "starting_structure": "a calculated one, made by putting other elements into a structure from the Materials Project or the Crystallography Open Database and relaxing it with the learned potential PET-OMat"}, "values": {"band_gap_eV": 3.83, "gap_type": "indirect", "valence_top_at": "zone-boundary point k = (0.5, 0.5, 0.5)", "conduction_bottom_at": "near k = (0, 0.4, 0)", "least_direct_gap_eV": 3.9, "least_direct_gap_at": "zone-boundary point k = (0.5, 0.5, 0)", "band_gap_with_spin_orbit_eV": 3.83}, "ground_state": {"method": "r²SCAN+rVV10", "program": "dft", "energy_above_hull_meV_per_atom": 31, "band_gap_eV": 3.15, "magnetic_order": "none"}, "notes_on_the_results": {"notes": ["Spin–orbit coupling doesn't change the gap in r²SCAN on this structure, and so is taken not to change HSE06's."]}, "run_times": {"this_property": ["HSE06 single point with band energies (10 atoms, 25 k-points, bands at 6 k-points): 21 s on 16 vCPUs (Intel Xeon).", "r²SCAN single point, 2 runs (10 atoms): 7 s (40 k-points) and 24 s (200 k-points) on 4 vCPUs (Intel Xeon).", "r²SCAN single point with band energies, 3 runs (10 atoms, 40 k-points): from 9 s (bands at 17 k-points) to 34 s (bands at 62 k-points) on 4 vCPUs (Intel Xeon), summing to 57 s.", "r²SCAN+SOC single point with band energies (10 atoms, 40 k-points, with a search for the band edges over many further k-points): 18 s on 16 vCPUs (Intel Xeon).", "Together these used 16 vCPU-minutes.", "Of these, the runs added for a study of the band edges with spin–orbit coupling (methods run: r²SCAN, r²SCAN+SOC) used 11 vCPU-minutes.", "A calculation may also rest on runs that weren't added for it."]}}